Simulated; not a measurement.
{"formula": "MgPtSi", "space_group": "Pnma", "property": "electric field gradients and quadrupole couplings", "method": {"name": "r²SCAN", "program": "dft", "known_error": "These runs use's own PAW data, which differ from the ground state's."}, "notes": ["The gradients are for atoms at rest. Vzz is the tensor's principal value of largest size. A coupling is the size of eQVzz/h, for the isotope's tabulated quadrupole moment Q (Stone, IAEA, INDC(NDS)-0833, 2021).", "Spin–orbit coupling is left out, which can move the gradients at and beside Pt. In our tests it moved some heavy elements' by next to nothing, and Bi's in Bi₂Se₃ by over half.", "We haven't compared a gradient at Pt with measurement, so the known error doesn't cover it.", "The remaining notes are on the crystal's structure and ground state.", "A crystal with this formula and space group has been made, but this one began from another, predicted structure, and needn't have the same arrangement of atoms."], "caution": "Some of these results are doubtful; see the notes after them.", "structure": {"cell": {"a": 6.422, "b": 4.005, "c": 7.459}, "sites": [["Mg", "4c", 0.0275, 0.25, 0.167], ["Pt", "4c", 0.2868, 0.25, 0.8648], ["Si", "4c", 0.1573, 0.25, 0.5554]], "relaxed_in": "r²SCAN", "starting_structure": "a calculated one from the Alexandria database"}, "values": {"sites": {"Mg": {"Vzz_1e21_V_per_m2": 0.97, "asymmetry": 0.41, "isotope": "25Mg", "quadrupole_coupling_size_MHz": 4.66, "highest_NQR_line_MHz": 1.35}, "Pt": {"Vzz_1e21_V_per_m2": 23.1, "asymmetry": 0.29, "Vzz_axis": "at 31° to its shortest bond (to Si)"}, "Si": {"Vzz_1e21_V_per_m2": -1.94, "asymmetry": 0.73}}}, "ground_state": {"method": "r²SCAN", "program": "dft", "energy_above_hull_meV_per_atom": 5, "magnetic_order": "none"}, "notes_on_the_results": {"notes": ["By Löwdin's projections in the DFT code, Pt's d orbitals hold 9.15 electrons, and dxy + dx²−y² − (dxz + dyz)/2 − dz² is −0.06, with z along the axis of Vzz. These counts move charge from anions to cations, so they compare only between sites with like neighbours, and to about 0.03 electron. A positive imbalance makes Vzz more positive, but uneven p orbitals, which aren't counted, often outweigh it.", "The gradient at Pt is what is left of large parts that cancel.", "At Mg and Si, a coarser mesh of k-points may change the gradient by up to a quarter, or by 0.04 × 10²¹ V/m² where it is small."]}, "run_times": {"this_property": ["r²SCAN single point with electric field gradients (12 atoms, 924 k-points): 88 s on 4 vCPUs (Intel Xeon).", "r²SCAN single point with electric field gradients on a coarser k-mesh as a check (12 atoms, 450 k-points): 63 s on 4 vCPUs (Intel Xeon).", "r²SCAN single point (12 atoms, 450 k-points): 34 s on 4 vCPUs (AMD EPYC).", "Together these used 12 vCPU-minutes."]}}